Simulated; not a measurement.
{"formula": "Ag3VS4", "space_group": "Pmn2_1", "property": "Seebeck coefficient against doping and temperature", "of": {"carriers": "holes"}, "method": {"name": "Boltzmann equation at a constant relaxation time, on r²SCAN's bands with spin–orbit coupling", "program": "The DFT code and BoltzTraP2 26.3.1", "known_error": "In our tests on 18 doped crystals with gaps under 1 eV in r²SCAN, it missed 76 measured coefficients by 24 μV/K in the median, and nine in ten by under 100."}, "notes": ["BoltzTraP2 interpolated the bands from 134 k-points that symmetry leaves distinct, and misses further points near the edges by about 2 meV.", "Each mass is that of one parabolic band with as many holes and the same conductivity or Seebeck coefficient. Those are of the holes alone, and count the undoped crystal's own among them.", "The values without an axis are for grains of all orientations side by side.", "While one sign of carrier conducts, the coefficient depends on how the relaxation time changes with energy, and not on its length. The second set of values has scattering in proportion to the density of states, which in doped crystals missed measurements by more, nearly always falling short, and sometimes had the wrong sign.", "The highest power factor is sought among the dopings of 10¹⁷ to 10²¹ per cm³ that give the coefficient the carriers' own sign, and leave the Fermi level within 0.5 eV of the gap.", "Doping only moves the Fermi level in the static crystal's bands, which is crude at 10²¹ per cm³. Phonon drag and polarons are left out, and whether the crystal can be so doped or so heated isn't calculated.", "The remaining notes are on the crystal's structure and ground state.", "r²SCAN puts Cu's and Ag's filled d levels too high, so such a compound's gap is typically 0.6 to 1.1 eV too narrow, and can close."], "caution": "Some of these results are doubtful; see the notes after them.", "values": {"net_doping_per_cm3": [1e+18, 1e+19, 1e+20, 1e+21], "seebeck_coefficient_microvolt_per_K": {"300 K": [497, 304, 143, 31], "600 K": [600, 413, 225, 79], "900 K": [288, 426, 283, 121]}, "seebeck_coefficient_with_scattering_by_density_of_states_microvolt_per_K": {"300 K": [412, 220, 68, -8], "600 K": [519, 324, 142, 12], "900 K": [428, 376, 198, 43]}, "seebeck_coefficient_by_axis_microvolt_per_K": {"a": {"300 K": [505, 312, 152, 25], "600 K": [610, 417, 227, 57], "900 K": [445, 445, 273, 93]}, "b": {"300 K": [487, 293, 127, 2], "600 K": [577, 386, 197, 60], "900 K": [368, 419, 258, 110]}, "c": {"300 K": [504, 312, 154, 59], "600 K": [614, 443, 258, 117], "900 K": [83, 407, 323, 155]}}, "conductivity_over_relaxation_time_1e18_per_ohm_m_s": {"300 K": [0.032, 0.32, 2.9, 16], "600 K": [0.025, 0.25, 2.3, 14], "900 K": [0.095, 0.21, 1.8, 13]}, "conductivity_over_relaxation_time_by_axis_1e18_per_ohm_m_s": {"a": {"300 K": [0.036, 0.36, 3.5, 22], "600 K": [0.031, 0.3, 2.8, 18], "900 K": [0.098, 0.25, 2.2, 15]}, "b": {"300 K": [0.039, 0.39, 3.3, 10], "600 K": [0.027, 0.26, 2.3, 10], "900 K": [0.08, 0.2, 1.6, 9.5]}, "c": {"300 K": [0.02, 0.2, 1.9, 16], "600 K": [0.019, 0.18, 1.8, 15], "900 K": [0.11, 0.19, 1.6, 14]}}, "undoped_seebeck_coefficient_microvolt_per_K": {"600 K": 333, "900 K": 234}, "undoped_seebeck_coefficient_with_scattering_by_density_of_states_microvolt_per_K": {"600 K": 647, "900 K": 428}, "undoped_seebeck_coefficient_by_axis_microvolt_per_K": {"a": {"600 K": 610, "900 K": 426}, "b": {"600 K": 473, "900 K": 336}, "c": {"600 K": -54, "900 K": 4}}, "undoped_conductivity_over_relaxation_time_1e18_per_ohm_m_s": {"600 K": 0.0041, "900 K": 0.088}, "undoped_conductivity_over_relaxation_time_by_axis_1e18_per_ohm_m_s": {"a": {"600 K": 0.0041, "900 K": 0.088}, "b": {"600 K": 0.0039, "900 K": 0.073}, "c": {"600 K": 0.0043, "900 K": 0.1}}, "undoped_carriers_of_each_sign_per_cm3": {"600 K": 1.2e+17, "900 K": 3.5e+18}, "fermi_level_below_the_valence_band_top_eV": {"300 K": [-0.08, -0.02, 0.07, 0.23], "600 K": [-0.23, -0.11, 0.02, 0.21], "900 K": [-0.31, -0.23, -0.05, 0.18]}, "conductivity_mass_in_electron_masses": {"300 K": [0.88, 0.89, 0.97, 1.7], "600 K": [1.1, 1.1, 1.2, 1.9], "900 K": [1.5, 1.5, 1.6, 2.2]}, "seebeck_mass_in_electron_masses": {"300 K": [1.0, 1.1, 1.2, 1.0], "600 K": [1.2, 1.2, 1.3, 1.4], "900 K": [1.4, 1.4, 1.4, 1.5]}, "highest_power_factor_over_relaxation_time_1e10_W_per_m_K2_s": {"300 K": 6.1, "600 K": 13, "900 K": 20}, "doping_at_that_power_factor_per_cm3": {"300 K": 1e+20, "600 K": 2e+20, "900 K": 5e+20}, "seebeck_coefficient_at_that_power_factor_microvolt_per_K": {"300 K": 124, "600 K": 161, "900 K": 165}, "gap_of_these_bands_eV": 0.81}, "structure": {"cell": {"a": 7.736, "b": 6.824, "c": 6.692}, "sites": [["Ag", "2a", 0, 0.1507, 0], ["Ag", "4b", 0.2487, 0.3221, 0.4933], ["V", "2a", 0, 0.8218, 0.5137], ["S", "2a", 0, 0.1193, 0.626], ["S", "2a", 0, 0.8242, 0.1921], ["S", "4b", 0.2309, 0.6716, 0.6204]], "relaxed_in": "r²SCAN", "starting_structure": "a calculated one from the Alexandria database"}, "ground_state": {"method": "r²SCAN", "program": "dft", "energy_above_hull_meV_per_atom": 0, "magnetic_order": "none"}, "notes_on_the_results": {"notes": ["The undoped crystal's own electrons and holes change the coefficient by 10 μV/K or more up to 10¹⁸ per cm³ at 600 K and up to 10¹⁹ at 900 K, and the second set's often at heavier doping and lower temperature too. Those values hang on the gap, and on giving electrons and holes the same relaxation time. r²SCAN usually makes a gap too narrow. HSE06 gives these bands a gap of 1.38 eV.", "The bands have a gap of 0.81 eV, against a gap of 0.82 eV without spin–orbit coupling.", "Within 0.3 eV of their top, the valence bands have maxima at the zone-boundary point k = (0, 0.5, 0) (one valley) and at Γ (one valley, 0.06 eV lower). Here k is in the reciprocal axes of the conventional cell. Valleys with a barrier of under 15 meV between them count as one.", "The undoped values hang on the gap, and the coefficient above all on the assumption that electrons and holes have the same relaxation time. At 300 K the gap is too wide for the sums to give them."]}, "run_times": {"this_property": ["r²SCAN+SOC single point with band energies, 3 runs (16 atoms, 54 k-points): from 22 s (bands at 13 k-points) to 1.8 min (bands at 131 k-points) on 16 vCPUs (AMD EPYC), summing to 2.8 min.", "BoltzTraP2, band interpolation and Boltzmann transport (16 atoms, 36 bands, 134 irreducible k-points): 5 s on 4 vCPUs (AMD EPYC).", "BoltzTraP2, band interpolation and search for valleys (16 atoms, 36 bands, 134 irreducible k-points): 2 s on 4 vCPUs (AMD EPYC).", "Together these used 44 vCPU-minutes."]}}